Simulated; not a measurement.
{"material": "amorphous Ga₀.₇Zr₀.₃O₁.₆₅ on GaN", "family": "amorphous insulators on GaN and silicon carbide", "design": {"channel": "GaN", "host": "Ga", "guest": "Zr", "share": 0.3, "nitrogen": 0}, "what": "one cell of amorphous Ga₀.₇Zr₀.₃O₁.₆₅", "formula": "Ga30Zr13O71", "method": "Quenched from the melt with the learned potential PET-MAD, which also gave the vibrations, and relaxed with its cell in r²SCAN (our DFT code). The gap with vibrations is from one snapshot, so its difference from the gap at rest is noisy. A gap is at Γ. It passes over one filled level for every 20 anions, and up to as many empty ones that are spread over fewer than ten atoms. The optical permittivity is from r²SCAN in VASP.", "check_against_measurements": {"summary": "Barriers for holes were compared with 18 photoemission values from three groups, mostly of simple oxides on GaN. A change of insulator within one group's values was 0.63 eV off, against 1.03 eV for predicting no change, but among the metal oxides alone it was hardly better than predicting no change. Barriers for electrons failed the same check (1.6 eV off, no better than no change), and oxynitrides, the interface's own dipole and the other properties are unchecked.", "properties": {"barrier for holes": {"bar": "missed, with an error in a change of 0.63 eV, where 0.5 was allowed and predicting no change gives 1.03", "least_change_taken_as_resolved": "0.65 eV"}}, "failed": {"barrier for electrons": "an error in a change of 1.63 eV, against a bar of 0.50 and 1.60 for predicting no change"}}, "known_limit": "Against 12 measured cases on GaN and SiC, ten of this method's conduction edges were within about 0.8 eV, as often high as low. MgO's was about 3 eV too low, and that of an oxide of Al and Ti 1.5 eV too high. So a change in the barrier for electrons between insulators was no better than predicting none.", "caveats": ["By our own rule, a cell is partly crystallised if its cations' strongest Bragg peak is over half a perfect crystal's. Glassy ones have 0.15 to 0.4 of it, and some lie between.", "The hybrid's gaps of these glasses can miss those of real films by about 2 eV either way. Silica's is 9.9 eV against a measured 8.9 (Afanas'ev and Stesmans, 2000), and MgO's barriers on GaN are 2.3 eV for holes and 0.1 for electrons, against a measured 1.2 and 2.8 (Supardan and colleagues, 2019)."], "quench_ps": 14.7, "partly_crystallised": false, "density_g_cm3": 5.359, "optical_permittivity_zz": 3.921, "gap_ev": {"r2scan": 3.48, "hse06": 4.591, "dielectric_dependent_pbe0": 5.384, "dielectric_dependent_pbe0_with_vibrations": 5.099}, "cations": {"Ga": {"anions_around": 4.7, "median_bond_angstrom": 1.901}, "Zr": {"anions_around": 6.769, "median_bond_angstrom": 2.133}}, "largest_force_left_ev_angstrom": 0.041, "structure_from_learned_potential": {"lattice_angstrom": [[11.129, 0.0, 0.0], [0.0, 11.129, 0.0], [0.0, 0.0, 11.129]], "sites_fractional": [["O", 0.1446, 0.583, 0.8335], ["Ga", 0.2111, 0.9633, 0.8611], ["O", 0.8227, 0.817, 0.8756], ["O", 0.5362, 0.142, 0.8953], ["Ga", 0.1342, 0.9372, 0.3921], ["O", 0.545, 0.5334, 0.6324], ["Zr", 0.4249, 0.9293, 0.2848], ["Zr", 0.6211, 0.8809, 0.5642], ["Ga", 0.2908, 0.5634, 0.7585], ["O", 0.2968, 0.6369, 0.0596], ["O", 0.4888, 0.7919, 0.4656], ["Ga", 0.542, 0.684, 0.3496], ["O", 0.9619, 0.7301, 0.6979], ["Zr", 0.1235, 0.2513, 0.9932], ["O", 0.0146, 0.9654, 0.105], ["Zr", 0.9518, 0.1214, 0.1921], ["Ga", 0.8202, 0.6266, 0.4849], ["Ga", 0.7506, 0.8195, 0.2508], ["O", 0.2475, 0.1459, 0.4495], ["Zr", 0.8933, 0.9734, 0.9584], ["O", 0.0413, 0.9406, 0.8287], ["O", 0.7804, 0.0561, 0.1], ["O", 0.0162, 0.6949, 0.0529], ["O", 0.3835, 0.2854, 0.9963], ["O", 0.4216, 0.9122, 0.0989], ["Zr", 0.4004, 0.0933, 0.0321], ["O", 0.401, 0.7436, 0.2538], ["O", 0.0323, 0.4535, 0.6396], ["Zr", 0.8908, 0.0507, 0.4924], ["O", 0.389, 0.9714, 0.8797], ["O", 0.0738, 0.3113, 0.8422], ["Ga", 0.4807, 0.0434, 0.7587], ["O", 0.6336, 0.5018, 0.8332], ["O", 0.4625, 0.9146, 0.6479], ["O", 0.9697, 0.1584, 0.0086], ["O", 0.0818, 0.2583, 0.192], ["O", 0.9324, 0.2448, 0.4434], ["Ga", 0.5447, 0.6425, 0.7754], ["Zr", 0.1439, 0.5393, 0.5093], ["O", 0.343, 0.3386, 0.2573], ["O", 0.6367, 0.6924, 0.2136], ["Ga", 0.8093, 0.7829, 0.7157], ["Ga", 0.6924, 0.4482, 0.6702], ["O", 0.8127, 0.2315, 0.2322], ["Ga", 0.999, 0.8174, 0.1683], ["Ga", 0.9721, 0.5971, 0.3036], ["Zr", 0.565, 0.2092, 0.5397], ["O", 0.4325, 0.3154, 0.4802], ["O", 0.0342, 0.9283, 0.5279], ["O", 0.4958, 0.4845, 0.1103], ["O", 0.4972, 0.093, 0.3934], ["Ga", 0.8542, 0.6896, 0.987], ["O", 0.8366, 0.5079, 0.3501], ["O", 0.8003, 0.5751, 0.6382], ["Ga", 0.7476, 0.1799, 0.7393], ["Ga", 0.6814, 0.1513, 0.0018], ["O", 0.3909, 0.6934, 0.731], ["O", 0.8243, 0.8272, 0.0916], ["O", 0.2193, 0.0992, 0.9636], ["Ga", 0.0993, 0.2286, 0.4462], ["Ga", 0.9902, 0.572, 0.7461], ["O", 0.603, 0.2866, 0.7195], ["Ga", 0.4974, 0.4058, 0.2608], ["Ga", 0.2485, 0.6907, 0.2835], ["O", 0.4968, 0.5274, 0.3771], ["O", 0.3394, 0.0835, 0.2175], ["O", 0.0474, 0.0746, 0.356], ["O", 0.1908, 0.419, 0.068], ["O", 0.3882, 0.4763, 0.8646], ["O", 0.9027, 0.743, 0.2819], ["Zr", 0.5184, 0.3343, 0.8781], ["O", 0.7702, 0.0851, 0.8721], ["Ga", 0.2523, 0.1207, 0.6173], ["Ga", 0.365, 0.1951, 0.3459], ["O", 0.6886, 0.3578, 0.5282], ["O", 0.6788, 0.3194, 0.9747], ["O", 0.6128, 0.2992, 0.3054], ["O", 0.8346, 0.9908, 0.3168], ["O", 0.8037, 0.9094, 0.5949], ["Ga", 0.0724, 0.8564, 0.6757], ["O", 0.2898, 0.4817, 0.6147], ["Ga", 0.3433, 0.4691, 0.0287], ["Ga", 0.3867, 0.7866, 0.9969], ["O", 0.1382, 0.819, 0.2688], ["Ga", 0.5977, 0.6157, 0.0731], ["O", 0.1425, 0.3855, 0.405], ["Ga", 0.7777, 0.4463, 0.9115], ["O", 0.7199, 0.1385, 0.4509], ["O", 0.6264, 0.065, 0.6587], ["O", 0.8999, 0.5578, 0.8811], ["O", 0.5237, 0.7008, 0.9475], ["Ga", 0.9885, 0.2927, 0.7031], ["O", 0.1299, 0.563, 0.2626], ["O", 0.707, 0.7371, 0.4344], ["Ga", 0.4352, 0.474, 0.5272], ["O", 0.8861, 0.1546, 0.6535], ["O", 0.9909, 0.6309, 0.4685], ["O", 0.4008, 0.1626, 0.6706], ["O", 0.2785, 0.6482, 0.4429], ["Zr", 0.3322, 0.8034, 0.5789], ["O", 0.1114, 0.2091, 0.6153], ["O", 0.2924, 0.9105, 0.4262], ["Ga", 0.1563, 0.6694, 0.9734], ["O", 0.6131, 0.9208, 0.2864], ["O", 0.5613, 0.1314, 0.1242], ["Ga", 0.1783, 0.3908, 0.2355], ["O", 0.1765, 0.7275, 0.6304], ["O", 0.2326, 0.8133, 0.9335], ["O", 0.2268, 0.9622, 0.6817], ["Zr", 0.6728, 0.1007, 0.2687], ["O", 0.8217, 0.348, 0.7674], ["O", 0.7511, 0.5653, 0.04], ["Zr", 0.7885, 0.3337, 0.3803], ["O", 0.6438, 0.763, 0.7025]]}, "structure_after_r2scan": {"lattice_angstrom": [[11.339, 0.051, 0.0], [0.051, 10.784, -0.037], [0.0, -0.037, 11.185]], "sites_fractional": [["O", 0.1562, 0.5846, 0.8441], ["Ga", 0.2059, 0.9615, 0.8639], ["O", 0.826, 0.8085, 0.8683], ["O", 0.5348, 0.1418, 0.8945], ["Ga", 0.1365, 0.9284, 0.3946], ["O", 0.5267, 0.5397, 0.6323], ["Zr", 0.4242, 0.9353, 0.2856], ["Zr", 0.6231, 0.8835, 0.5674], ["Ga", 0.2971, 0.5635, 0.7637], ["O", 0.2881, 0.6238, 0.0949], ["O", 0.4923, 0.7839, 0.4789], ["Ga", 0.5534, 0.6915, 0.3482], ["O", 0.9713, 0.7201, 0.7031], ["Zr", 0.1098, 0.2493, 0.9903], ["O", 0.0124, 0.9615, 0.105], ["Zr", 0.947, 0.1192, 0.1932], ["Ga", 0.8219, 0.6347, 0.4786], ["Ga", 0.7563, 0.8242, 0.2449], ["O", 0.2465, 0.1475, 0.4526], ["Zr", 0.8884, 0.9665, 0.9584], ["O", 0.0438, 0.9351, 0.8313], ["O", 0.776, 0.0544, 0.0997], ["O", 0.0195, 0.6936, 0.0489], ["O", 0.3968, 0.291, 0.0017], ["O", 0.4258, 0.9186, 0.1013], ["Zr", 0.4002, 0.1017, 0.0375], ["O", 0.4101, 0.7475, 0.2647], ["O", 0.0308, 0.4527, 0.6417], ["Zr", 0.8885, 0.0415, 0.4923], ["O", 0.3906, 0.9689, 0.8803], ["O", 0.0601, 0.3115, 0.8402], ["Ga", 0.4809, 0.0507, 0.7593], ["O", 0.6346, 0.5096, 0.8255], ["O", 0.4618, 0.9243, 0.648], ["O", 0.9605, 0.1554, 0.01], ["O", 0.073, 0.2572, 0.19], ["O", 0.9293, 0.2411, 0.4451], ["Ga", 0.5397, 0.6518, 0.7747], ["Zr", 0.1419, 0.5412, 0.5158], ["O", 0.3426, 0.3532, 0.2581], ["O", 0.6445, 0.6949, 0.2102], ["Ga", 0.8112, 0.7607, 0.7107], ["Ga", 0.6778, 0.4604, 0.663], ["O", 0.8095, 0.2347, 0.2325], ["Ga", 0.0121, 0.8112, 0.171], ["Ga", 0.9728, 0.5909, 0.3052], ["Zr", 0.5632, 0.2162, 0.5353], ["O", 0.4279, 0.3237, 0.4786], ["O", 0.0352, 0.9233, 0.5288], ["O", 0.5014, 0.4874, 0.1114], ["O", 0.4912, 0.0938, 0.398], ["Ga", 0.8578, 0.6852, 0.9865], ["O", 0.8357, 0.508, 0.3517], ["O", 0.7859, 0.5924, 0.632], ["Ga", 0.7459, 0.1793, 0.7363], ["Ga", 0.6791, 0.1489, 0.9992], ["O", 0.3849, 0.7063, 0.7422], ["O", 0.822, 0.8261, 0.0847], ["O", 0.2214, 0.1041, 0.9608], ["Ga", 0.0951, 0.2229, 0.4467], ["Ga", 0.0106, 0.5648, 0.7641], ["O", 0.5986, 0.2914, 0.7156], ["Ga", 0.5019, 0.4098, 0.2611], ["Ga", 0.2627, 0.6718, 0.2654], ["O", 0.5198, 0.5291, 0.378], ["O", 0.3391, 0.096, 0.2187], ["O", 0.0466, 0.0674, 0.3546], ["O", 0.1928, 0.405, 0.0641], ["O", 0.3915, 0.4848, 0.8758], ["O", 0.9066, 0.7416, 0.2753], ["Zr", 0.5208, 0.3408, 0.8743], ["O", 0.7679, 0.0822, 0.8702], ["Ga", 0.2515, 0.1257, 0.6204], ["Ga", 0.3623, 0.2065, 0.3537], ["O", 0.6854, 0.3636, 0.5271], ["O", 0.6773, 0.3206, 0.9684], ["O", 0.6094, 0.2934, 0.3125], ["O", 0.8323, 0.986, 0.3127], ["O", 0.8061, 0.898, 0.5926], ["Ga", 0.0742, 0.8504, 0.6754], ["O", 0.2841, 0.4821, 0.622], ["Ga", 0.3463, 0.4599, 0.0407], ["Ga", 0.4025, 0.8182, 0.9705], ["O", 0.1479, 0.8081, 0.2698], ["Ga", 0.5996, 0.6207, 0.0714], ["O", 0.1366, 0.3826, 0.4055], ["Ga", 0.7762, 0.4447, 0.9031], ["O", 0.7171, 0.1342, 0.4505], ["O", 0.6263, 0.0688, 0.6567], ["O", 0.9057, 0.5482, 0.8838], ["O", 0.5246, 0.7077, 0.9461], ["Ga", 0.9812, 0.2885, 0.6992], ["O", 0.1202, 0.5565, 0.2534], ["O", 0.7085, 0.7464, 0.4279], ["Ga", 0.4184, 0.4944, 0.5122], ["O", 0.8825, 0.1466, 0.6515], ["O", 0.9893, 0.6321, 0.4675], ["O", 0.3949, 0.1716, 0.6776], ["O", 0.2915, 0.6045, 0.4242], ["Zr", 0.3389, 0.8102, 0.5819], ["O", 0.1051, 0.2025, 0.6152], ["O", 0.293, 0.9073, 0.4287], ["Ga", 0.1666, 0.6653, 0.9901], ["O", 0.6089, 0.9221, 0.2846], ["O", 0.5619, 0.1354, 0.1225], ["Ga", 0.1729, 0.3882, 0.2349], ["O", 0.1813, 0.7234, 0.6123], ["O", 0.2398, 0.8117, 0.9461], ["O", 0.2273, 0.96, 0.6862], ["Zr", 0.6699, 0.1018, 0.266], ["O", 0.8167, 0.3473, 0.7596], ["O", 0.748, 0.5645, 0.0312], ["Zr", 0.7873, 0.3316, 0.3834], ["O", 0.6405, 0.772, 0.7088]]}, "run_times": ["r²SCAN and HSE06 on the channel's crystal in our DFT code (4 atoms): 11 s on 16 vCPUs (Intel Xeon).", "melt, quench and vibrations of the glass with PET-MAD, 6 runs (114 atoms): 2,698 to 2,878 s each on 4 vCPUs (AMD EPYC).", "r²SCAN relaxation of the glass in our DFT code, 6 runs (114 atoms): 90 to 799 s each on 16 vCPUs (AMD EPYC, Intel Xeon).", "levels of the glass in our DFT code, once with HSE06 and twice with dielectric-dependent PBE0, 6 runs (114 atoms): 331 to 737 s each on 16 vCPUs (AMD EPYC, Intel Xeon).", "melt and quench of the insulator on the channel with PET-MAD, 10 runs (299 atoms): 1,353 to 1,959 s each on 16 vCPUs (AMD EPYC).", "r²SCAN relaxation of the stack in our DFT code, 10 runs (389 atoms): 362 to 1,018 s each on 16 vCPUs (Intel Xeon)."]}